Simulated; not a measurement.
{"formula": "K2MgH4", "space_group": "I4/mmm", "property": "point defect", "of": {"defect": "Li on Mg's site"}, "method": {"name": "HSE06 supercell at one k-point, with the atoms held where r²SCAN left them after a search in PBEsol, and corrected for its size", "program": "VASP 6.6.1, with our DFT code for the band gap and the permittivities, and pydefect 0.10.1 for the correction"}, "notes": ["Charges from +3 to −1 were calculated, in a supercell of 63 atoms whose images lie 10.9 Å apart. There, at one mean-value k-point, away from Γ, VASP relaxed 19 defect structures with PBEsol, and then, with r²SCAN, the best at each charge that the defect held. A relaxation stops, often at its first step in the second functional, once it is predicted to gain under 4 meV more in the first or 8 meV in the second, and that gain is counted. One that runs out of steps may have up to 50 meV left. The size correction (after Kumagai and Oba) uses a static permittivity of 6.4 to 7.6 by axis.", "This Li has no valence electron left to give once the defect's charge is −1, so at +1 the further holes are on the host's atoms. Only the nearest neighbours are listed, so longer bonds may be left out.", "The remaining notes are on the crystal's structure and ground state.", "The gap in r²SCAN is typically 20 to 30% too narrow, by our tests."], "caution": "Some of these results are doubtful; see the notes after them.", "structure": {"cell": {"a": 4.009, "c": 13.529}, "sites": [["K", "4e", 0, 0, 0.3558], ["Mg", "2a", 0, 0, 0], ["H", "4c", 0, 0.5, 0], ["H", "4e", 0, 0, 0.1479]], "relaxed_in": "r²SCAN", "starting_structure": "a measured one, of the deuterated compound, from the Crystallography Open Database"}, "values": {"host_band_gap_eV": 4.51, "stable_charges": [1, -1], "transition_levels": [{"charges": "+1/-1", "above_valence_band_eV": 1.98, "below_conduction_band_eV": 2.53}]}, "ground_state": {"method": "r²SCAN", "program": "our DFT code", "energy_above_hull_meV_per_atom": 0, "magnetic_order": "none"}, "notes_on_the_results": {"notes": ["VASP then ran HSE06 on four of the defect's structures and on the perfect cell, with the atoms held. Those are the states that were stable in r²SCAN or might become so, and the hybrid hasn't tested any other charge. The valence-band top is the perfect cell's highest level, moved by r²SCAN's step from its k-point to the true top, and the gap of 4.5 eV is HSE06's by our DFT code.", "As the Fermi level rises through the gap, the defect's charge goes from +1 to −1. (+1/−1) lies 1.98 eV above the valence-band top and 2.53 eV below the conduction-band bottom. It takes more than one electron at once (negative U), and there the charge 0 lies 0.63 eV higher.", "Counting from the valence-band top, the study from r²SCAN's energies, in the same gap, has (+1/−1) at 1.88 eV.", "At a charge of −1, it has 6 H at 2.07 to 2.18 Å, where Mg had 6 H at 2.00 Å. At a charge of +1, it has 4 H at 1.84 to 2.04 Å, where Mg had 6 H at 2.00 Å (of which 2 H are now 2.25 Å away), and lies 0.4 Å off the site, and 2 H atoms have moved 1.1 Å off their sites, and two H have formed a bond of 0.76 Å.", "HSE06 often makes so wide a gap too narrow, by a few tenths of an eV or, in the widest, by over 2 eV, so levels may lie further from one edge or both than is given, and one just inside the true gap may be missed."], "on_the_method": {"known_error": "Only two deep acceptors' levels were checked, which were 0.06 and 0.13 eV deeper than measured."}}, "run_times": {"this_property": ["Our DFT code, r²SCAN single point (7 atoms, 100 k-points): 4 s on 4 vCPUs (AMD EPYC).", "Our DFT code, HSE06 single point with band energies (7 atoms, 75 k-points, bands at 5 k-points): 17 s on 16 vCPUs (AMD EPYC).", "Our DFT code, r²SCAN single point with band energies (7 atoms, 147 k-points, bands at 4 k-points): 4 s on 4 vCPUs (AMD EPYC).", "Our DFT code, r²SCAN DFPT Γ-point phonons, permittivity and Born charges with their ground state (7 atoms, 100 k-points, further k-points of its own for the field's response): 17 s on 4 vCPUs (AMD EPYC).", "pydefect, finite-size charge corrections, 32 runs: 2 to 3 s each on 4 vCPUs, summing to 75 s.", "Its runs, timed or not, include those on the perfect crystal, and the semilocal search for the defect's structures."]}}